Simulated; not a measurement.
{"formula": "ZrSnGe2O7", "space_group": "C2", "property": "large polarons", "method": {"name": "r²SCAN, by Fröhlich's model and Feynman's solution of it, from the band masses, the Born charges and the vibrations at Γ", "program": "dft", "known_error": "In our tests on six simple semiconductors and halides, the electrons' coupling lay within 20% of the value that follows from measurements in five (listed by Devreese, arXiv:cond-mat/0004497) and was half of it in CuCl (whose measured phonon we took from memory), and holes, edges of d or f bands and compounds of Pb, Bi or Po weren't tested."}, "notes": ["The values leave out spin–orbit coupling.", "The remaining notes are on the crystal's structure and ground state.", "The gap in r²SCAN is typically 20 to 30% too narrow, by our tests."], "caution": "Some of these results are doubtful; see the notes after them.", "values": {"electron_frohlich_coupling": null, "electron_polaron_binding_meV": null, "electron_polaron_mass_m_e": null, "hole_frohlich_coupling": null, "hole_polaron_binding_meV": null, "hole_polaron_mass_m_e": null, "mean_longitudinal_polar_phonon_meV": null}, "structure": {"cell": {"a": 7.2, "b": 8.723, "c": 4.869, "beta": 100.3}, "sites": [["Zr", "2a", 0, 0, 0], ["Sn", "2a", 0, 0.4004, 0], ["Ge", "4c", 0.2196, 0.6837, 0.432], ["O", "2b", 0, 0.6179, 0.5], ["O", "4c", 0.1255, 0.1995, 0.2478], ["O", "4c", 0.1892, 0.849, 0.2248], ["O", "4c", 0.1984, 0.0336, 0.7517]], "relaxed_in": "r²SCAN", "starting_structure": "a calculated one from the Open Quantum Materials Database"}, "ground_state": {"method": "r²SCAN", "program": "dft", "energy_above_hull_meV_per_atom": 94, "magnetic_order": "none"}, "notes_on_the_results": {"notes": ["A vibration at Γ is imaginary, at 41i cm⁻¹, so the crystal would distort. That vibration's kinetic energy is 50% Sn, 38% O and 11% Ge. The model can't be solved with that vibration. ε∞, which doesn't depend on the vibrations, is 4.21."]}, "run_times": {"this_property": ["r²SCAN DFPT Γ-point phonons, permittivity and Born charges with their ground state (11 atoms, 64 k-points, further k-points of its own for the field's response): 47 s on 16 vCPUs (Intel Xeon).", "r²SCAN single point with band energies, 2 runs (11 atoms, 64 k-points): 25 s (bands at 189 k-points) and 26 s (bands at 197 k-points) on 16 vCPUs (Intel Xeon).", "r²SCAN single point with band energies, 4 runs (11 atoms, 64 k-points): from 13 s (bands at 1 k-point) to 18 s (bands at 27 k-points) on 4 vCPUs (Intel Xeon), summing to 61 s.", "Together these used 30 vCPU-minutes."]}}